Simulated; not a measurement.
{"material": "amorphous Si₆₂Ca₂₃B₁₅ oxide", "family": "silicate glasses and oxynitrides", "design": {"base": "Si", "second": "Ca", "second_percent": 23, "third": "B", "third_percent": 15, "fourth": null, "fourth_percent": 0, "nitrogen": 0}, "nominal_atomic_percent": {"B": 5.57, "Ca": 8.53, "O": 62.89, "Si": 23.01}, "method": "One cell of this glass, which learned potentials quenched from the melt and DFT then relaxed. One cell's values scatter about the glass's. Springs kept the hot anions from pairing. So fast a quench leaves more disorder than a real glass has, and the composition may really crystallise or unmix. VASP then calculated the cells in r²SCAN+rVV10 at one k-point, without spin. A cell counts as relaxed if no force is over 0.15 eV/Å. A learned potential proposes how the ions follow a strain or a field, and directions in which it slides are pinned. That can leave one cell's modulus a fifth too high. The moduli are Voigt's averages, an upper bound. Neighbours are counted within 1.32 times the cation's usual distance to its three nearest anions, and their means are over the cations. The mean bond length averages each kind of bond's median. The formation energy is from the elements' crystals and molecules, whose runs had their own cutoff and k-meshes, with no correction. The electrons' responses are plain r²SCAN's. The spectrum is of independent electrons on a finer mesh, with the empty bands raised by HSE06's shift. Tauc's line is fitted where α is 30,000 to 200,000 per cm, and no gap is given where it ends well below the cells' lowest transitions. The index is at 633 nm, from ε∞ in a finite field, with that spectrum's dispersion.", "check_against_measurements": {"summary": "Against measurements on dense films and bulk glasses of oxides and oxynitrides, this method's mean error, and its root-mean-square error in a change, were: density 1% low and 5% (45 cases); Young's modulus 18% low and 21% (29 cases); index 1% high and 3% (34 cases); dielectric constant κ 3% low and 37% (76 cases); Tauc gap 13% low and 23% (31 cases, and 1 with no value). Over amorphous materials of all sorts, they were 1% high and 2% for 50 bond lengths, and 1% high and 13% for 53 coordination numbers. No formation energy or thermal conductivity was compared.", "properties": {"density": {"bar": "met", "least_change_taken_as_resolved": "12%"}, "Young's modulus": {"bar": "missed, with an error in a change of 21% (23% among films), against a bar of 11% and 64% for predicting no change", "least_change_taken_as_resolved": "26%"}, "refractive index": {"bar": "missed, with an error in a change of 4.1% among films, against a bar of 3.5% and 19% for predicting no change", "least_change_taken_as_resolved": "7%"}, "dielectric constant κ": {"bar": "missed, with an error in a change of 37% (45% among films), against a bar of 15% and 90% for predicting no change", "least_change_taken_as_resolved": "57%"}, "Tauc gap": {"bar": "missed, with an error in a change of 23%, against a bar of 9% and 39% for predicting no change", "least_change_taken_as_resolved": "26%"}, "mean bond length": {"bar": "missed, with an error in a change of 2.7% among films, against a bar of 2% and 22% for predicting no change", "least_change_taken_as_resolved": "4%"}, "mean coordination number": {"bar": "missed, with an error in a change of 13% (15% among films), against a bar of 10% and 69% for predicting no change", "least_change_taken_as_resolved": "17%"}}}, "atoms_in_the_cell": {"B": 6, "Ca": 9, "O": 64, "Si": 23}, "density_g_per_cm3": 2.493, "youngs_modulus_gpa": 70.868, "mean_coordination": 4.237, "mean_bond_length_angstrom": 1.831, "formation_energy_ev_per_atom": -3.006, "static_dielectric_constant": 6.822, "refractive_index": 1.557, "tauc_gap_ev": 6.722, "bulk_modulus_gpa": 46.809, "shear_modulus_gpa": 28.4, "electronic_dielectric_constant": 2.392, "hse06_gap_between_levels_at_gamma_ev": 5.992, "failures": [], "structure_from_the_learned_potential": {"cubic_cell_side_angstrom": 11.25, "positions_angstrom": {"B": [[2.259, 5.19, 8.216], [3.513, 10.013, 1.601], [7.069, 4.656, 2.391], [6.85, 9.781, 1.074], [6.44, 7.999, 6.453], [4.618, 4.894, 1.408]], "Ca": [[5.444, 7.803, 2.75], [9.1, 11.194, 6.708], [1.462, 8.121, 1.28], [1.71, 1.747, 1.902], [7.083, 9.295, 8.966], [10.029, 3.189, 8.361], [5.395, 2.279, 0.404], [10.803, 1.761, 4.514], [7.066, 5.047, 7.782]], "O": [[6.636, 7.381, 7.596], [6.37, 1.296, 2.609], [3.392, 2.25, 8.286], [9.839, 0.277, 10.905], [7.606, 3.532, 3.069], [4.074, 5.878, 2.203], [5.229, 11.185, 4.633], [7.789, 2.912, 8.407], [3.527, 7.209, 4.22], [1.161, 6.011, 8.222], [10.12, 2.81, 10.99], [3.305, 1.55, 0.282], [5.559, 1.525, 9.381], [3.658, 4.428, 4.28], [1.099, 0.742, 10.477], [10.363, 4.693, 3.947], [1.972, 6.318, 0.275], [8.865, 1.602, 1.791], [0.094, 4.066, 1.746], [8.704, 7.731, 1.232], [10.94, 6.066, 5.999], [3.05, 5.101, 9.321], [10.221, 3.42, 6.17], [4.671, 0.117, 7.201], [3.515, 2.412, 5.824], [9.363, 5.355, 8.373], [7.642, 1.758, 10.719], [0.059, 9.882, 9.464], [1.316, 3.844, 10.789], [6.745, 5.726, 3.384], [10.678, 10.679, 5.104], [7.525, 0.234, 8.336], [8.393, 5.387, 5.582], [7.982, 6.426, 10.29], [10.547, 0.979, 8.403], [0.701, 0.105, 2.949], [3.559, 9.445, 5.622], [2.598, 10.285, 0.553], [8.542, 1.395, 4.391], [2.014, 7.33, 6.137], [3.492, 8.792, 2.091], [5.192, 4.036, 7.255], [1.398, 8.985, 4.115], [3.934, 1.931, 3.299], [6.841, 10.052, 11.093], [7.945, 5.191, 1.38], [3.463, 11.13, 9.446], [1.578, 2.762, 3.913], [10.85, 6.694, 2.238], [10.468, 9.155, 2.759], [5.766, 4.233, 1.677], [8.853, 7.326, 3.873], [10.366, 5.367, 10.843], [3.852, 4.364, 0.382], [9.078, 9.365, 8.023], [1.6, 5.687, 3.29], [2.52, 4.439, 7.124], [6.131, 7.124, 0.78], [10.219, 7.608, 9.694], [6.79, 9.595, 2.319], [4.33, 11.026, 2.065], [6.614, 7.43, 5.189], [6.081, 9.373, 6.443], [0.081, 8.279, 7.404]], "Si": [[4.278, 0.941, 8.529], [0.106, 5.275, 2.843], [4.863, 10.346, 5.972], [7.203, 1.592, 9.075], [3.182, 5.763, 3.553], [0.691, 6.89, 6.937], [10.425, 8.8, 8.627], [11.074, 4.067, 0.147], [9.981, 4.851, 5.533], [9.637, 7.777, 2.54], [7.857, 1.949, 3.079], [2.641, 0.327, 10.764], [9.497, 6.168, 9.721], [9.087, 1.588, 0.208], [0.154, 10.103, 3.802], [2.577, 8.317, 5.008], [7.68, 6.398, 4.507], [10.988, 0.197, 9.723], [3.099, 2.892, 4.366], [5.0, 0.676, 3.228], [7.607, 6.609, 0.636], [3.784, 3.369, 7.137], [2.521, 5.013, 10.853]]}}, "structure_relaxed_by_dft": {"cubic_cell_side_angstrom": 11.176, "positions_angstrom": {"B": [[2.255, 5.192, 8.144], [3.461, 9.916, 1.592], [7.03, 4.606, 2.397], [6.786, 9.754, 1.114], [6.415, 7.968, 6.447], [4.6, 4.858, 1.399]], "Ca": [[5.396, 7.746, 2.74], [8.948, 11.144, 6.612], [1.391, 8.098, 1.136], [1.639, 1.775, 1.853], [6.975, 9.291, 8.942], [10.019, 3.185, 8.307], [5.364, 2.243, 0.443], [10.756, 1.738, 4.507], [7.009, 5.02, 7.737]], "O": [[6.586, 7.348, 7.595], [6.358, 1.253, 2.561], [3.308, 2.256, 8.253], [9.762, 0.217, 10.834], [7.566, 3.488, 3.091], [4.043, 5.832, 2.195], [5.24, 11.14, 4.615], [7.777, 2.939, 8.4], [3.523, 7.168, 4.23], [1.124, 5.971, 8.178], [10.09, 2.742, 10.922], [3.276, 1.55, 0.3], [5.507, 1.596, 9.344], [3.665, 4.395, 4.275], [1.076, 0.762, 10.389], [10.269, 4.605, 3.873], [1.93, 6.238, 0.283], [8.864, 1.569, 1.822], [0.176, 4.021, 1.696], [8.644, 7.691, 1.186], [10.93, 5.984, 5.875], [3.08, 5.137, 9.231], [10.166, 3.36, 6.123], [4.653, 0.172, 7.165], [3.463, 2.358, 5.787], [9.33, 5.353, 8.249], [7.592, 1.74, 10.687], [0.094, 9.805, 9.364], [1.333, 3.799, 10.617], [6.683, 5.684, 3.382], [10.6, 10.612, 5.076], [7.422, 0.267, 8.278], [8.348, 5.338, 5.548], [7.913, 6.331, 10.204], [10.441, 0.972, 8.33], [0.707, 0.115, 2.924], [3.554, 9.425, 5.596], [2.543, 10.221, 0.552], [8.467, 1.341, 4.42], [2.023, 7.33, 6.17], [3.423, 8.682, 2.046], [5.175, 3.958, 7.195], [1.392, 8.931, 4.109], [3.932, 1.922, 3.254], [6.718, 10.053, 11.065], [7.927, 5.148, 1.398], [3.46, 11.053, 9.4], [1.569, 2.76, 3.863], [10.777, 6.629, 2.184], [10.417, 9.095, 2.714], [5.747, 4.189, 1.67], [8.807, 7.275, 3.838], [10.292, 5.295, 10.732], [3.844, 4.324, 0.364], [8.965, 9.354, 8.014], [1.583, 5.647, 3.324], [2.508, 4.437, 7.046], [6.07, 7.036, 0.779], [10.135, 7.574, 9.657], [6.768, 9.52, 2.354], [4.303, 10.905, 2.065], [6.586, 7.402, 5.182], [6.069, 9.348, 6.436], [11.127, 8.187, 7.297]], "Si": [[4.242, 0.976, 8.496], [0.119, 5.22, 2.809], [4.856, 10.319, 5.953], [7.153, 1.623, 9.041], [3.168, 5.73, 3.553], [0.665, 6.835, 6.877], [10.317, 8.75, 8.563], [11.039, 4.019, 0.104], [9.925, 4.786, 5.468], [9.578, 7.722, 2.495], [7.823, 1.907, 3.088], [2.61, 0.335, 10.698], [9.431, 6.124, 9.626], [9.043, 1.543, 0.23], [0.159, 10.037, 3.776], [2.573, 8.282, 5.007], [7.633, 6.36, 4.489], [10.904, 0.184, 9.639], [3.09, 2.866, 4.326], [4.983, 0.659, 3.194], [7.556, 6.543, 0.623], [3.745, 3.338, 7.08], [2.529, 4.974, 10.749]]}}, "run_times": ["melt and quench on the learned potential PET-MAD-S 1.6 (with VASP's single points, to correct its pressure), 6 runs (97 to 102 atoms): 5,453 to 6,010 s each on 4 vCPUs (AMD EPYC).", "r²SCAN+rVV10 relaxation in VASP, 6 runs (97 to 102 atoms): 386 to 995 s each on 16 vCPUs (AMD EPYC, Intel Xeon).", "r²SCAN response to a field in VASP, 4 runs (97 to 102 atoms): 1,409 to 2,123 s each on 16 vCPUs (AMD EPYC).", "r²SCAN+rVV10 force constants in VASP, 4 runs (97 to 102 atoms): 502 to 795 s each on 16 vCPUs (AMD EPYC).", "r²SCAN+rVV10 elastic constants in VASP, 6 runs (97 to 102 atoms): 858 to 1,395 s each on 16 vCPUs (AMD EPYC).", "HSE06 levels in VASP, 4 runs (97 to 102 atoms): 148 to 246 s each on 16 vCPUs (AMD EPYC, Intel Xeon).", "r²SCAN optical spectrum in VASP, 4 runs (97 to 102 atoms): 512 to 1,182 s each on 16 vCPUs (AMD EPYC, Intel Xeon).", "r²SCAN response to a field in VASP (again, by damped steps, as the Born charges had missed their sum rule) (100 atoms): 2,422 s on 16 vCPUs (AMD EPYC)."]}